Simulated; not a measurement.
{"formula": "FeSi", "space_group": "P2_13", "property": "the elastic constants, and the bulk, shear and Young's moduli", "method": {"name": "small strains, starting from the crystal as relaxed in LAK", "program": "VASP 6.6.1", "run_in": "LAK", "as_run": ["VASP strained the relaxed crystal, in LAK."], "in_general": "The cell is strained slightly along each independent direction, its atoms are relaxed, and the elastic constants are read from the stresses, in the ground state's own method and magnetic order. The moduli are Hill's means for a dense polycrystal at 0 K. They say how a perfect crystal gives at first, and nothing of when it yields or breaks. Our DFT code, VASP or ABINIT gives the forces and stresses, and our own scripts fit the constants to them. Outside our DFT code they also relax the atoms, and they correct VASP's stress for its cutoff."}, "notes": ["VASP strained the relaxed crystal, in LAK."], "caution": "Some of these results are doubtful; see the notes after them.", "values": {"bulk_modulus_in_GPa": null, "shear_modulus_in_GPa": null, "Young's_modulus_in_GPa": null}, "structure": {"cell": {"a": 4.507}, "sites": [["Fe", "4a", 0.1099, 0.1099, 0.1099], ["Si", "4a", 0.4037, 0.4037, 0.4037]], "relaxed_in": "LAK", "starting_structure": "a calculated one from the Materials Project"}, "notes_on_the_results": {"notes": ["Stiffness: no reliable result. A strained cell lies 1.8 meV per atom higher than it would if its stress were linear in the strain, so the stresses give no reliable elastic constants. That can happen where a strain lets an open shell's orbitals or spins settle into another state, or where the crystal is near an instability.", "A linear fit to the stresses all the same gives, in GPa, C₁₁ = 308, C₁₂ = 79.8, C₄₄ = 121 (atoms relaxed under strains of about 2%, averaged over magnetic domains). Hill's mean of those gives a bulk modulus of 156 GPa and a shear modulus of 118 GPa. These numbers may be far off, and don't count as results."]}, "run_times": {"this_calculation": ["The learned potential PET-OMat, finite-difference Hessian to precondition DFT's relaxation, 9 runs (16 atoms): 12 to 15 s each on 4 vCPUs (AMD EPYC), summing to 2.0 min.", "VASP, LAK relaxation in a fixed cell for the elastic constants, 9 runs (16 atoms, 864 k-points, spin-polarised): from 68 min (3 steps) to 5.0 h (5 steps) on 32 vCPUs, summing to 28 h.", "Together these used 905 vCPU-hours."]}}